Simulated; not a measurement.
{"formula": "Ti2TaNi9", "space_group": "P4/mmm", "property": "plasma frequency and Fermi velocity", "method": {"name": "r²SCAN", "program": "The DFT code and BoltzTraP2 26.3.1", "known_error": "In our tests on 28 metals, its plasma frequencies missed the measured ones by 13% in the median and were mostly too high, most of all in the magnets Fe and FeSn, at 1.7 and 2.6 times the measured."}, "notes": ["BoltzTraP2 interpolated the bands from 13311 irreducible k-points. The sums over the Fermi surface are at 300 K, without spin–orbit coupling. The plasma frequency is Drude's, unscreened. All electrons are taken to have one mean free path λ, which isn't calculated. Correlations that make electrons heavier are left out."], "structure": {"cell": {"a": 3.599, "c": 10.794}, "sites": [["Ti", "2g", 0, 0, 0.3373], ["Ta", "1a", 0, 0, 0], ["Ni", "1c", 0.5, 0.5, 0], ["Ni", "2e", 0, 0.5, 0.5], ["Ni", "2h", 0.5, 0.5, 0.3341], ["Ni", "4i", 0, 0.5, 0.1692]], "relaxed_in": "r²SCAN", "starting_structure": "a calculated one from the Alexandria database"}, "values": {"plasma_frequency_eV": 2.89, "rms_fermi_velocity_1e5_m_per_s": 2.09, "resistivity_times_mean_free_path_1e-16_ohm_m2": 14.6, "lowest_plasma_frequency_eV": 2.72, "highest_plasma_frequency_eV": 2.97, "resistivity_times_mean_free_path_along_best_axis_1e-16_ohm_m2": 13.4, "resistivity_times_mean_free_path_along_worst_axis_1e-16_ohm_m2": 17.6}, "ground_state": {"method": "r²SCAN", "program": "dft", "energy_above_hull_meV_per_atom": 69, "magnetic_order": "none"}, "notes_on_the_results": {"notes": ["The plasma frequency is 2.97 eV in the ab plane and 2.72 along c, with a root mean square of 2.89. On their own k-mesh, these sums have 0.85 states per eV and atom at the Fermi level.", "The resistivity times λ is 13.4 × 10⁻¹⁶ Ω m² in the ab plane and 17.6 along c, with a harmonic mean of 14.6."]}, "run_times": {"this_property": ["r²SCAN single point with band energies (12 atoms, 324 k-points, bands at 60 k-points): 32 s on 4 vCPUs (Intel Xeon).", "r²SCAN single point with band energies, 41 runs (12 atoms, 324 k-points): from 14 s (bands at 156 k-points) to 46 s (bands at 320 k-points) on 16 vCPUs, summing to 18 min.", "BoltzTraP2, band interpolation and Boltzmann transport, 5 runs (12 atoms, 12 bands): from 7 s (60 irreducible k-points) to 45 s (2,356 irreducible k-points) on 4 vCPUs (AMD EPYC), summing to 92 s.", "BoltzTraP2, band interpolation and Boltzmann transport, 2 runs (12 atoms, 12 bands): 3.1 min (6,318 irreducible k-points) and 15 min (13,311 irreducible k-points) on 32 vCPUs.", "Together these used 15 vCPU-hours."]}}